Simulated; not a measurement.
{"material": "amorphous Zr₄₇Hf₄₀Sc₁₃ oxide", "family": "amorphous high-κ oxides", "design": {"base": "Zr", "second": "Hf", "second_percent": 40, "third": "Sc", "third_percent": 13, "fourth": null, "fourth_percent": 0, "nitrogen": 0}, "nominal_atomic_percent": {"Hf": 13.63, "O": 65.93, "Sc": 4.43, "Zr": 16.01}, "method": "The learned potential PET-MAD-S 1.6 cooled 6 melts of about 100 atoms (starting temperature 4200 to 4500 K) at 92 to 290 K/ps, with its pressure corrected to DFT's, to 45% of their starting temperature, and then to 300 K in a few ps. r²SCAN+rVV10 then relaxed each glass's atoms and volume at 0 K. Springs kept the hot anions from pairing. So fast a quench leaves more disorder than a real glass has, and the composition may really crystallise or unmix. VASP then calculated the cells in r²SCAN+rVV10 at one k-point, without spin. A cell counts as relaxed if no force is over 0.15 eV/Å. A learned potential proposes how the ions follow a strain or a field, and directions in which it slides are pinned. That can leave one cell's modulus a fifth too high. The moduli are Voigt's averages, an upper bound. Neighbours are counted within 1.32 times the cation's usual distance to its three nearest anions, and their means are over the cations. The mean bond length averages each kind of bond's median. The formation energy is from the elements' crystals and molecules, whose runs had their own cutoff and k-meshes, with no correction. The electrons' responses are plain r²SCAN's. The spectrum is of independent electrons on a finer mesh, with the empty bands raised by HSE06's shift. Tauc's line is fitted where α is 30,000 to 200,000 per cm, and no gap is given where it ends well below the cells' lowest transitions. The index is at 633 nm, from ε∞ in a finite field, with that spectrum's dispersion.", "check_against_measurements": {"summary": "Against measurements on dense films and bulk glasses of oxides and oxynitrides, this method's mean error, and its root-mean-square error in a change, were: density 1% low and 5% (45 cases); Young's modulus 18% low and 21% (29 cases); index 1% high and 3% (34 cases); dielectric constant κ 3% low and 37% (76 cases); Tauc gap 13% low and 23% (31 cases, and 1 with no value). Over amorphous materials of all sorts, they were 1% high and 2% for 50 bond lengths, and 1% high and 13% for 53 coordination numbers. No formation energy or thermal conductivity was compared.", "properties": {"density": {"bar": "met", "least_change_taken_as_resolved": "12%"}, "Young's modulus": {"bar": "missed, with an error in a change of 21% (23% among films), against a bar of 11% and 64% for predicting no change", "least_change_taken_as_resolved": "26%"}, "refractive index": {"bar": "missed, with an error in a change of 4.1% among films, against a bar of 3.5% and 19% for predicting no change", "least_change_taken_as_resolved": "7%"}, "dielectric constant κ": {"bar": "missed, with an error in a change of 37% (45% among films), against a bar of 15% and 90% for predicting no change", "least_change_taken_as_resolved": "57%"}, "Tauc gap": {"bar": "missed, with an error in a change of 23%, against a bar of 9% and 39% for predicting no change", "least_change_taken_as_resolved": "26%"}, "mean bond length": {"bar": "missed, with an error in a change of 2.7% among films, against a bar of 2% and 22% for predicting no change", "least_change_taken_as_resolved": "4%"}, "mean coordination number": {"bar": "missed, with an error in a change of 13% (15% among films), against a bar of 10% and 69% for predicting no change", "least_change_taken_as_resolved": "17%"}}}, "known_limit": "In the comparison with measurements, five of nine films with much La or Zr had a calculated κ of 1.6 to 1.8 times the measured one, though two of LaLuO₃ had a third too little. So a rise in κ that comes from adding either may not be real.", "density_g_per_cm3": {"mean": 7.011, "standard_error": 0.097, "cells": 6}, "youngs_modulus_gpa": {"mean": 140.669, "standard_error": 6.098, "cells": 6}, "refractive_index": {"mean": 2.14, "standard_error": 0.015, "cells": 4}, "static_dielectric_constant": {"mean": 21.855, "standard_error": 1.109, "cells": 4}, "tauc_gap_ev": {"mean": 5.236, "standard_error": 0.075, "cells": 4}, "mean_coordination": {"mean": 6.475, "standard_error": 0.065, "cells": 6}, "mean_bond_length_angstrom": {"mean": 2.122, "standard_error": 0.004, "cells": 6}, "formation_energy_ev_per_atom": {"mean": -3.709, "standard_error": 0.005, "cells": 6}, "reuss_lower_bound_on_youngs_modulus_gpa": 118.523, "neighbours": {"Hf": {"O": {"number": 6.463, "median_distance_angstrom": 2.108}}, "O": {"Hf": {"number": 1.342, "median_distance_angstrom": 2.108}, "Sc": {"number": 0.418, "median_distance_angstrom": 2.123}, "Zr": {"number": 1.585, "median_distance_angstrom": 2.134}}, "Sc": {"O": {"number": 6.346, "median_distance_angstrom": 2.123}}, "Zr": {"O": {"number": 6.521, "median_distance_angstrom": 2.134}}}, "spectrum": {"note": "Near and below the gap it includes the defect states that so fast a quench leaves.", "photon_energy_ev": [4.2, 4.7, 5.2, 5.7, 6.2, 6.7, 7.2, 7.7, 8.2], "epsilon_2": [0.0, 0.0, 0.049, 0.378, 1.477, 3.183, 4.651, 5.432, 5.786]}, "notes_on_the_results": {"remarks": ["2 of the 6 melts showed Bragg peaks at first, and ended amorphous only when cooled again, faster.", "HSE06's highest filled and lowest empty levels at Γ, which may be a defect's, lie 4.96, 4.88, 5.24, 5.23 eV apart in the cells. It puts the six levels on each side of the gap 1.14 eV further apart, on average, than r²SCAN does.", "Tauc's line is fitted to the cells' mean r²SCAN spectrum of independent electrons, raised by that much, where α is 30,000 to 200,000 cm⁻¹. α first reaches 10,000 cm⁻¹ at 5.40 eV and 100,000 cm⁻¹ at 6.00 eV.", "The cells' own indices are 2.125, 2.174, 2.108, 2.152, and those cells' mean density is 6.899 g/cm³."]}, "run_times": ["melt and quench on the learned potential PET-MAD-S 1.6 (with VASP's single points, to correct its pressure), 6 runs (97 to 102 atoms): 8,194 to 12,671 s each on 4 vCPUs (AMD EPYC).", "r²SCAN+rVV10 relaxation in VASP, 6 runs (97 to 102 atoms): 591 to 2,123 s each on 16 vCPUs (AMD EPYC, Intel Xeon).", "r²SCAN response to a field in VASP, 4 runs (97 to 102 atoms): 1,124 to 5,364 s each on 16 vCPUs (AMD EPYC, Intel Xeon).", "r²SCAN+rVV10 force constants in VASP, 4 runs (97 to 102 atoms): 554 to 2,565 s each on 16 vCPUs (AMD EPYC, Intel Xeon).", "r²SCAN+rVV10 elastic constants in VASP, 6 runs (97 to 102 atoms): 1,121 to 1,896 s each on 16 vCPUs (AMD EPYC, Intel Xeon).", "HSE06 levels in VASP, 4 runs (97 to 102 atoms): 191 to 422 s each on 16 vCPUs (AMD EPYC, Intel Xeon).", "r²SCAN optical spectrum in VASP, 4 runs (97 to 102 atoms): 571 to 1,527 s each on 16 vCPUs (AMD EPYC, Intel Xeon)."]}